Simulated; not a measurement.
{"formula": "Cs2RbZnF6", "space_group": "Fm-3m", "property": "plasma frequency and Fermi velocity", "method": {"name": "r²SCAN", "program": "The DFT code and BoltzTraP2 26.3.1", "known_error": "In our tests on 28 metals, its plasma frequencies missed the measured ones by 13% in the median and were mostly too high, most of all in the magnets Fe and FeSn, at 1.7 and 2.6 times the measured."}, "notes": ["BoltzTraP2 interpolated the bands from 47 irreducible k-points. The sums over the Fermi surface are at 300 K, without spin–orbit coupling. The plasma frequency is Drude's, unscreened. All electrons are taken to have one mean free path λ, which isn't calculated. Correlations that make electrons heavier are left out.", "These are the figures of the magnetic order that is given, and can change much with that order.", "The remaining notes are on the crystal's structure and ground state.", "Without a U, r²SCAN can turn an insulating oxide or halide with moments into a metal.", "r²SCAN can give a metal moments that are too large, or that the real one lacks, and can choose the wrong order."], "caution": "The crystal's structure or ground state is in some doubt; see the notes after the results.", "values": {"plasma_frequency_eV": 1.13, "rms_fermi_velocity_1e5_m_per_s": 1.21, "resistivity_times_mean_free_path_1e-16_ohm_m2": 48.1, "spin_polarisation_of_current_percent": -100}, "structure": {"cell": {"a": 9.166}, "sites": [["Cs", "8c", 0.25, 0.25, 0.25], ["Rb", "4a", 0, 0, 0], ["Zn", "4b", 0.5, 0.5, 0.5], ["F", "24e", 0.2879, 0, 0]], "relaxed_in": "r²SCAN", "starting_structure": "a calculated one from the Alexandria database"}, "ground_state": {"method": "r²SCAN", "program": "dft", "energy_above_hull_meV_per_atom": 0, "magnetic_order": "ferromagnetic", "kind_of_order_is_decided_in_this_method": false}, "notes_on_the_results": {"notes": ["The mean plasma frequency is 0.00 eV for the majority spin and 1.13 eV for the minority spin, which add in squares. In these sums the two spins have 0.00 and 0.64 states per eV and atom. With one relaxation time, the current's spin polarisation is 100%, in favour of the minority spin.", "The remaining notes are on the crystal's structure and ground state.", "The magnetic order is undecided, since the lowest states are too close to rank with confidence.", "The Zn ions lie on a symmetry axis and, by a rough count from the net moment, may have their d level partly filled. Uniform strains that split it led to no clearly lower state, but no run started from a Jahn–Teller distortion that alternates from ion to ion. So r²SCAN could have missed a gap that needs such a distortion, or an order of the orbitals or charges."]}, "run_times": {"this_property": ["r²SCAN single point with band energies (10 atoms, 8×8×8 k-mesh, bands at 20 k-points, spin-polarised): 21 s on 4 vCPUs (Intel Xeon).", "r²SCAN single point with band energies, 2 runs (10 atoms, 8×8×8 k-mesh, spin-polarised): 8 s (bands at 47 k-points) and 16 s (bands at 320 k-points) on 16 vCPUs (AMD EPYC).", "BoltzTraP2, band interpolation and Boltzmann transport, 2 runs (10 atoms, 2 bands): 2 s (20 irreducible k-points) and 2 s (47 irreducible k-points) on 4 vCPUs (Intel Xeon).", "Together these used 8.1 vCPU-minutes."]}}